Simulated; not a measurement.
{"formula": "Li2RuTeO6", "space_group": "Pnn2", "property": "effective masses", "method": {"name": "r²SCAN without spin–orbit coupling or phonons, as the bare bands' conductivity masses, averaged over each edge's carriers at 300 K", "program": "The DFT code and BoltzTraP2 26.3.1"}, "notes": ["A carrier's mass is the harmonic mean over directions.", "The distance to the next band is the least at one k-point, among the states within 0.1 eV of the edge.", "The masses are averaged over magnetic domains.", "A density-of-states mass is that of one band with both spins which would hold as many carriers.", "Spin–orbit coupling on its heavy atoms can change the masses markedly.", "The moments are held in their order, which a real crystal may have lost at 300 K. Another order, even of nearly the same energy, can halve or double a heavy mass.", "Coordinates of k are in the reciprocal axes of the conventional cell.", "The remaining notes are on the crystal's structure and ground state.", "The magnetic orders were compared without spin–orbit coupling, which is strong on Ru, and can change which is lowest.", "r²SCAN can choose the wrong magnetic order, or give one to a crystal that really has none."], "caution": "Some of these results are doubtful; see the notes after them.", "structure": {"cell": {"a": 4.838, "b": 5.17, "c": 8.36}, "sites": [["Li", "2a", 0, 0, 0], ["Li", "2b", 0, 0.5, 0.3937], ["Ru", "2a", 0, 0, 0.6018], ["Te", "2b", 0, 0.5, 0.7886], ["O", "4c", 0.204, 0.3337, 0.6131], ["O", "4c", 0.2062, 0.8232, 0.7758], ["O", "4c", 0.2458, 0.3386, 0.9423]], "relaxed_in": "r²SCAN", "starting_structure": "a calculated one from the Open Quantum Materials Database"}, "values": {"electron_mass_mₑ": 4.3, "electron_masses_by_direction_mₑ": {"along b": 2.5, "along c": 4.7, "along a": 12}, "electron_density_of_states_mass_mₑ": 4.4, "effective_density_of_conduction_states_at_300_K_per_cm3": 2.3e+20, "conduction_bottom_at": "zone-boundary point k = (0.5, 0, 0)", "distance_to_the_next_conduction_band_of_its_spin_eV": 0.0, "distance_to_the_conduction_bottom_of_the_other_spin_eV": 1.42, "hole_mass_mₑ": 2.5, "hole_masses_by_direction_mₑ": {"along b": 1.4, "along c": 2.5, "along a": 11}, "hole_density_of_states_mass_mₑ": 3.3, "effective_density_of_valence_states_at_300_K_per_cm3": 1.5e+20, "valence_top_at": "near k = (0.01, 0.18, 0.22)", "distance_to_the_next_valence_band_of_its_spin_eV": 0.18, "distance_to_the_valence_top_of_the_other_spin_eV": 0.55}, "ground_state": {"method": "r²SCAN", "program": "dft", "energy_above_hull_meV_per_atom": 19, "magnetic_order": "ferromagnetic", "kind_of_order_is_decided_in_this_method": false}, "notes_on_the_results": {"notes": ["HSE06 puts the conduction bottom at Γ, so the electrons' masses may differ from these.", "The gap of these bands, 0.29 eV, is well under HSE06's, 1.73, but HSE06 can overstate the gaps of such compounds, so either may be the nearer.", "The real crystal may be a metal, without these band edges.", "The remaining notes are on the crystal's structure and ground state.", "The magnetic order is undecided, since an order that lay near or below parallel spins in rougher runs has no final run on this structure.", "A distortion to a lower symmetry strains the crystal by up to 0.8% and shifts atoms by up to 0.06 Å, which is averaged out in the structure that is given.", "Without a U, the gap in r²SCAN of a compound with moments on an open d shell can be several times too narrow."], "on_the_method": {"known_error": "We have no test on magnets or on bands as narrow as its electrons', whose masses depend strongly on the functional, and whose real carriers often hop as small polarons."}}, "run_times": {"this_property": ["r²SCAN single point with band energies, 6 runs (20 atoms, 196 k-points, spin-polarised): from 20 s (bands at 2 k-points) to 93 s (bands at 320 k-points) on 16 vCPUs, summing to 6.2 min.", "BoltzTraP2, band interpolation and Boltzmann transport (20 atoms, 5 bands, 592 irreducible k-points): 9 s on 4 vCPUs (AMD EPYC).", "Together these used 99 vCPU-minutes."]}}